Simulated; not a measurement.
{"formula": "Ti5Nb2O14", "space_group": "Cmmm", "property": "magnetic moments under pressure", "method": {"name": "r²SCAN+U (U = 1.4 eV on Ti), from cells of slightly less and more volume with the shape and atoms relaxed, at 0 K", "program": "dft", "known_error": "In our tests of r²SCAN on three strongly magnetic metals, the net moment's fall with pressure was within 12% of the measured one in two of them, but three times too small in YFe₂, and in 29 crystals whose d ln m/d ln V was 1 or more, another meta-GGA found no magnetic order in half, and typically differed by a factor of two in the rest."}, "notes": ["The remaining notes are on the crystal's structure and ground state.", "r²SCAN+U can choose the wrong magnetic order, or give one to a crystal that really has none.", "A U can give moments to a compound with one d electron that really has none, as it does the metal SrVO₃, and VO₂, whose ions really pair."], "caution": "Some of these results are doubtful; see the notes after them.", "structure": {"cell": {"a": 6.574, "b": 6.636, "c": 21.087}, "sites": [["Ti", "2a", 0, 0, 0], ["Ti", "2c", 0.5, 0, 0.5], ["Ti", "4k", 0, 0, 0.1453], ["Ti", "4k", 0, 0, 0.2851], ["Ti", "4k", 0, 0, 0.4301], ["Ti", "4l", 0, 0.5, 0.2152], ["Nb", "4l", 0, 0.5, 0.0749], ["Nb", "4l", 0, 0.5, 0.3577], ["O", "4h", 0.1927, 0, 0.5], ["O", "4i", 0, 0.303, 0], ["O", "8n", 0, 0.2963, 0.1401], ["O", "8n", 0, 0.2982, 0.2883], ["O", "8n", 0, 0.2968, 0.4261], ["O", "8o", 0.1939, 0, 0.3574], ["O", "8o", 0.1942, 0, 0.0707], ["O", "8o", 0.1932, 0, 0.2147]], "relaxed_in": "r²SCAN+U (U = 1.4 eV on Ti)", "starting_structure": "a calculated one from the Materials Project"}, "values": {"log_moment_slope_with_log_volume": 0.63, "hydrostatic_bulk_modulus_GPa": 224}, "ground_state": {"method": "r²SCAN+U", "program": "dft", "energy_above_hull_meV_per_atom": 7, "magnetic_order": "ferrimagnetic"}, "notes_on_the_results": {"notes": ["With 2% less and more volume (steps of 0.02 in ln V), and the shape and atoms relaxed, in the same magnetic order, the pressure changes by +4.70 and −4.27 GPa, which is a bulk modulus of 224 GPa. Each 1% of volume changes a by 0.37%, b by 0.37% and c by 0.27%.", "The integral of the spin density's size, which is 0.11 μB per atom, changes by −1.27% when squeezed and by +1.24% when stretched, so d ln m/d ln V is 0.63. The net moment doesn't change.", "Its elastic constants didn't settle whether the structure is mechanically stable, and these results are for it with its symmetry kept.", "The remaining notes are on the crystal's structure and ground state.", "The ground state's Fermi level lies about 1.0 eV above a gap of about 1.6 eV, with 4 electrons between them for every 42 atoms.", "The crystal comes out as a metal with its U, which suits insulators: a U favours moments, and an order of charges or orbitals that would open a gap can be missed."]}, "run_times": {"this_property": ["r²SCAN+U relaxation in a fixed cell, 6 runs (42 atoms, 256 k-points, spin-polarised): from 2.7 min (4 steps) to 5.5 min (6 steps) on 16 vCPUs (AMD EPYC), summing to 26 min."]}}